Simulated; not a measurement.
{"formula": "Ca2Cu3Ge5", "space_group": "Ibam", "property": "orbital make-up of the electronic states", "method": {"name": "r²SCAN, with Löwdin's projections of the states", "program": "our DFT code", "known_error": "In our tests on 61 crystals, our DFT code and VASP agreed within 0.05 eV on a centre and 1 point on a share nine times in ten, but another choice of orbitals often changes a share by 10 to 60% of itself, and typically moves a centre by 0.1 eV, or by 0.3 for an early metal's d and 0.7 for a metal's p."}, "notes": ["Our DFT code projects the states on free atoms' orbitals, made orthogonal by Löwdin's method, and our own script averages over energy, so counts and shares are approximate.", "A shell's centre is the mean energy of the middle 80% of its filled states, over all its element's atoms, and its marks are the means around their 10% and 90% points. Its count includes its share of the bonds, so a formally empty shell has one too.", "Energies are from the Fermi level, and states are counted down to −12 eV, or −17 for Ge 4s and Ge 4p. A shell may have gaps between its marks, so its centre is a mean and needn't be a level. Weight in a distant band can pull a mark far out, and the centre too.", "Densities of states are of both spins, and are converged to about 5%, except beside narrow peaks and in dips. Those at the Fermi level are averaged over about 0.1 eV, so beside a steep edge they take in its tail.", "The rest of the states lies in shells that aren't named, such as most elements' outer s, or in no orbital, as between the atoms. Most metals' empty p shells aren't projected on, so their neighbours' counts and shares take in part of that weight.", "The empty d shell of Ca is projected on for the shares, and not for the counts.", "The d shell of Ca is wide enough to take in part of the neighbours' states, so its weight at the Fermi level can be too high."], "structure": {"cell": {"a": 10.417, "b": 11.665, "c": 5.89}, "sites": [["Ca", "8j", 0.2423, 0.3735, 0], ["Cu", "4a", 0, 0, 0.25], ["Cu", "8j", 0.1273, 0.6325, 0], ["Ge", "4b", 0.5, 0, 0.25], ["Ge", "8g", 0, 0.2409, 0.25], ["Ge", "8j", 0.1459, 0.1127, 0]], "relaxed_in": "r²SCAN", "starting_structure": "a calculated one from the Alexandria database"}, "values": {"filled_shells": {"Cu 3d": {"electrons_per_atom": 9.7, "centre_eV": -3.62, "lower_mark_eV": -4.5, "upper_mark_eV": -2.5}, "Ge 4s": {"electrons_per_atom": 1.6, "centre_eV": -8.69, "lower_mark_eV": -11.8, "upper_mark_eV": -2.7}, "Ge 4p": {"electrons_per_atom": 3.2, "centre_eV": -3.49, "lower_mark_eV": -7.9, "upper_mark_eV": -0.8}}, "states_at_the_fermi_level_per_eV_per_atom": 0.23, "mean_states_per_eV_per_atom_in_ranges_from_the_fermi_level": {"−1.5 to 0 eV": 0.35, "−0.3 to 0 eV": 0.28, "0 to 0.3 eV": 0.2, "0 to 1.5 eV": 0.27}, "shares_at_the_fermi_level_percent": {"Ge 4p": 58, "Ca 3d": 14, "Cu 3d": 12, "Ge 4s": 8, "the rest": 8}, "states_at_the_fermi_level_per_eV_per_atom_of_its_element": {"Ca 3d": 0.16, "Cu 3d": 0.09, "Ge 4s": 0.036, "Ge 4p": 0.26}}, "ground_state": {"method": "r²SCAN", "program": "our DFT code", "energy_above_hull_meV_per_atom": 56, "magnetic_order": "none"}, "notes_on_the_results": {"notes": ["Within 1.5 eV of the Fermi level the density of states, per eV and atom and averaged over about 0.1 eV, is highest (0.44) at the lower end of that range. Within 1.5 eV of the Fermi level it is lowest (0.19) at +0.15 eV."]}, "run_times": {"this_property": ["Our DFT code, r²SCAN single point with density of states, 2 runs (20 atoms, 7×7×7 k-mesh, 13×13×13 k-mesh for the density of states): 3.9 to 4.7 min each on 16 vCPUs (Intel Xeon).", "Of these, the runs added for the analysis of the shells (methods run: r²SCAN) used 74 vCPU-minutes.", "Of these, the runs added for the analysis of the Fermi level (methods run: r²SCAN) used 63 vCPU-minutes.", "A calculation may also rest on runs that weren't added for it."]}}